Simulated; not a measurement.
{"formula": "NbPt12Ga3", "space_group": "P4/mmm", "property": "plasma frequency and Fermi velocity", "method": {"name": "r²SCAN", "program": "The DFT code and BoltzTraP2 26.3.1", "known_error": "In our tests on 28 metals, its plasma frequencies missed the measured ones by 13% in the median and were mostly too high, most of all in the magnets Fe and FeSn, at 1.7 and 2.6 times the measured."}, "notes": ["BoltzTraP2 interpolated the bands from 1377 irreducible k-points. The sums over the Fermi surface are at 300 K, without spin–orbit coupling. The plasma frequency is Drude's, unscreened. All electrons are taken to have one mean free path λ, which isn't calculated. Correlations that make electrons heavier are left out."], "values": {"plasma_frequency_eV": 2.79, "rms_fermi_velocity_1e5_m_per_s": 3.07, "resistivity_times_mean_free_path_1e-16_ohm_m2": 21.1, "lowest_plasma_frequency_eV": 2.57, "highest_plasma_frequency_eV": 2.9, "resistivity_times_mean_free_path_along_best_axis_1e-16_ohm_m2": 19.5, "resistivity_times_mean_free_path_along_worst_axis_1e-16_ohm_m2": 25.3}, "structure": {"cell": {"a": 3.933, "c": 15.664}, "sites": [["Nb", "1a", 0, 0, 0], ["Pt", "1c", 0.5, 0.5, 0], ["Pt", "1d", 0.5, 0.5, 0.5], ["Pt", "2h", 0.5, 0.5, 0.2497], ["Pt", "4i", 0, 0.5, 0.1241], ["Pt", "4i", 0, 0.5, 0.376], ["Ga", "1b", 0, 0, 0.5], ["Ga", "2g", 0, 0, 0.2589]], "relaxed_in": "r²SCAN", "starting_structure": "a calculated one from the Alexandria database"}, "ground_state": {"method": "r²SCAN", "program": "dft", "energy_above_hull_meV_per_atom": 2, "magnetic_order": "none"}, "notes_on_the_results": {"notes": ["The plasma frequency is 2.90 eV in the ab plane and 2.57 along c, with a root mean square of 2.79. On their own k-mesh, these sums have 0.48 states per eV and atom at the Fermi level.", "The resistivity times λ is 19.5 × 10⁻¹⁶ Ω m² in the ab plane and 25.3 along c, with a harmonic mean of 21.1."]}, "run_times": {"this_property": ["r²SCAN single point with band energies, 10 runs (16 atoms, 196 k-points): from 10 s (bands at 98 k-points) to 44 s (bands at 689 k-points) on 16 vCPUs (AMD EPYC), summing to 4.9 min.", "BoltzTraP2, band interpolation and Boltzmann transport, 5 runs (16 atoms): from 3 s (11 bands, 44 irreducible k-points) to 15 s (11 bands, 1,377 irreducible k-points) on 4 vCPUs (Intel Xeon), summing to 29 s.", "Together these used 80 vCPU-minutes."]}}